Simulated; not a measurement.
{"material": "amorphous SiO₂/largely crystalline HfO₂ with an oxide layer of 75% Li and 25% Ca", "family": "dipole layers between amorphous silica and largely crystalline hafnia", "design": {"dopant": "Li", "codopant": "Ca", "share": 25}, "added_cations_1e14_per_cm2": {"Ca": 1.81, "Li": 5.44}, "method": "Learned potentials made this structure. NEP89 quenched the two films, and PET-MAD relaxed them, and then, with every mass set to 25 u, melted the middle of the stack at 5000 K, held it at 3200 K for 4.5 ps, cooled it to 1400 K in 9 ps and then to 100 K, and relaxed it. r²SCAN at 500 eV (PAW, Γ point, dipole correction) then relaxed it for up to 12 steps, towards 0.12 eV/Å. Atoms tagged 0 stayed where the potentials put them, and those tagged 2 moved as one body. The undoped stacks' and crystalline oxides' values were calculated beforehand in the DFT code, with the same PAW files. A threshold shift is the vacuum step of a blank, which is the same stack with a layer of HfO₂, less this stack's.", "check_against_measurements": "This method missed its check: for six elements, differences between mean shifts were 0.32 V off, where 0.25 was allowed and predicting no change gives 0.44. That supports a large change's direction, and not its size. The other quantities are unchecked. No measured shift was compared for Ca. No measured shift was compared for Li.", "limits": "There is no silicon channel, gate metal or fixed charge, and the layer was put at the interface by hand. The potentials have no explicit long-range electrostatics. PET-MAD's energies favour large dipoles more than r²SCAN's do, so it probably exaggerates differences between layers. The slab's free faces can set its gap. The melt's height is fixed by an assumed volume for each oxide, which the added thickness mostly repeats.", "note": "This is one small glass. Its step scatters from glass to glass by 0.6 to 1.2 V, depending on the layer, so only the mean of many is a prediction. A state's shares are as the DFT code divides it among the atoms, and another division would give other shares.", "zero_of_the_shifts": "The blank only adds HfO₂ to HfO₂, which should shift nothing, yet its vacuum step lies 0.26 ± 0.05 V from that of the stack with no layer, for an unknown cause. So the zero of these shifts is unsure by about that much, and those from the blank were mostly more negative than the measured ones.", "threshold_shift_of_all_cells_V": {"mean": -0.872, "standard_error": 0.086, "cells": 127, "mean_from_the_stack_with_no_layer": -0.613}, "r2SCAN": {"vacuum_step_hafnia_less_silica_eV": -0.576, "slab_gap_eV": 4.518, "highest_filled_state_shares": {"O": 0.95, "Si": 0.0, "Hf": 0.05, "Ca": 0.0, "Li": 0.0}, "lowest_empty_state_shares": {"O": 0.41, "Si": 0.01, "Hf": 0.58, "Ca": 0.0, "Li": 0.0}, "threshold_shift_V": -1.068, "largest_force_left_eV_per_angstrom": 0.159, "dopants": {"Ca": {"effective_coordination_number": 4.21, "oxygen_bond_angstrom": 2.344, "share_of_its_oxygens_on_Si": 0.44, "share_of_its_oxygens_on_Hf": 0.56}, "Li": {"effective_coordination_number": 3.42, "oxygen_bond_angstrom": 2.018, "share_of_its_oxygens_on_Si": 0.58, "share_of_its_oxygens_on_Hf": 0.47}}, "Si_O_Si_bridges": 43, "oxygens_on_one_Si": 10, "O_O_bonds": 0}, "structure_from_the_learned_potentials": {"cell_angstrom": [10.5, 10.5, 28.0], "elements": "O O O O O O Si Si Si O O O Si O Si Si Si Si O O O O O Si O O O Si O O Si O O O Si O O O Si O O Si O O O O O Si Si O Si O O O O O Si O O Si O Si O Si Si Si O O Si O O O O Hf Hf O Hf Hf O O Hf O O O Hf O O O O O O O Hf O Hf O O O O O Hf Hf O O O Hf Hf Hf O Hf O Hf O O O Hf O Hf O O O O O Hf O O O O O Hf O O Hf O Hf O O O Hf O O Hf Hf O Ca O Li O Ca Li O Li O Li Li O Li", "tags": "1100110000001101000110000111010110110110110000010000101110000101010101111222211212222121212221212122212221121111211212122121111222121111111122121111111111111", "positions_angstrom": [[8.173, 5.428, 12.251], [2.716, 5.307, 10.497], [2.245, 6.961, 6.112], [9.739, 0.756, 5.325], [1.961, 0.842, 11.229], [5.981, 10.238, 10.676], [4.377, 3.445, 6.893], [8.325, 4.834, 6.673], [2.793, 5.748, 7.04], [3.972, 4.904, 6.261], [1.731, 2.239, 8.963], [9.006, 8.667, 5.653], [5.712, 10.097, 12.314], [8.781, 7.062, 17.861], [6.05, 4.673, 8.901], [0.745, 10.297, 11.362], [5.438, 9.182, 6.729], [8.047, 7.608, 6.45], [8.058, 1.578, 7.096], [3.399, 2.882, 10.996], [3.841, 7.725, 10.762], [2.16, 9.079, 7.862], [0.265, 2.458, 6.902], [9.608, 6.411, 8.684], [4.755, 3.789, 8.453], [7.094, 4.102, 10.009], [4.149, 10.328, 12.679], [9.511, 6.451, 11.995], [3.973, 8.956, 6.054], [8.776, 2.941, 11.505], [6.451, 1.424, 6.974], [6.59, 0.918, 12.818], [7.529, 2.518, 14.693], [10.213, 9.863, 7.532], [7.616, 4.069, 11.541], [0.894, 3.407, 11.38], [1.187, 9.284, 5.455], [5.389, 5.934, 9.728], [6.352, 2.362, 13.639], [9.506, 5.06, 7.786], [9.506, 6.32, 10.323], [2.39, 4.082, 11.482], [5.422, 9.258, 8.372], [1.712, 4.614, 7.512], [3.032, 2.526, 6.779], [6.487, 8.022, 6.323], [5.645, 2.652, 6.261], [3.769, 6.414, 9.899], [9.346, 2.083, 6.236], [3.34, 6.514, 8.353], [2.411, 8.58, 6.326], [6.914, 4.845, 7.52], [6.203, 8.631, 12.648], [8.411, 7.38, 8.059], [0.445, 9.568, 9.945], [10.043, 0.91, 11.7], [2.73, 1.677, 10.116], [0.404, 7.352, 8.456], [8.251, 6.157, 5.736], [1.647, 2.975, 7.534], [6.047, 0.08, 6.17], [1.717, 5.902, 13.641], [5.942, 1.275, 8.506], [10.246, 2.524, 12.133], [10.173, 9.781, 5.911], [5.225, 0.075, 9.29], [8.738, 3.546, 5.752], [3.739, 0.609, 9.474], [0.667, 8.96, 8.476], [6.428, 3.562, 12.504], [0.43, 5.895, 12.584], [4.793, 2.578, 14.095], [2.08, 0.263, 15.222], [1.989, 4.289, 21.143], [8.986, 4.283, 21.149], [0.237, 0.148, 20.851], [0.242, 6.873, 22.244], [7.36, 8.215, 18.49], [5.379, 9.327, 19.034], [7.24, 5.398, 20.864], [9.386, 2.277, 15.461], [7.24, 0.149, 20.858], [5.491, 5.729, 22.675], [0.221, 2.869, 20.66], [3.738, 1.62, 22.244], [0.355, 3.43, 16.657], [1.987, 0.48, 22.661], [3.749, 3.901, 16.828], [5.486, 2.917, 22.628], [0.947, 6.159, 18.238], [1.997, 8.173, 22.607], [3.756, 8.122, 20.655], [0.233, 1.621, 22.243], [5.313, 6.018, 15.046], [3.747, 6.875, 22.243], [1.362, 5.458, 15.144], [8.993, 8.17, 22.621], [3.377, 6.398, 17.225], [1.993, 5.733, 22.667], [1.98, 2.919, 22.61], [5.492, 9.534, 21.139], [0.012, 7.87, 18.446], [8.989, 0.475, 22.669], [3.741, 0.149, 20.849], [5.497, 8.171, 22.619], [7.292, 3.206, 18.391], [5.371, 10.494, 17.274], [5.492, 4.284, 21.151], [3.788, 9.068, 16.93], [3.916, 2.782, 18.517], [1.987, 3.663, 18.847], [3.708, 0.853, 14.312], [5.483, 0.474, 22.666], [6.996, 4.371, 16.87], [5.727, 6.938, 18.13], [7.236, 1.621, 22.251], [9.07, 7.693, 12.893], [8.988, 9.534, 21.142], [5.832, 1.754, 18.156], [8.995, 5.727, 22.672], [3.746, 2.87, 20.662], [0.548, 8.768, 16.746], [3.744, 5.397, 20.859], [1.907, 10.239, 17.2], [0.64, 0.904, 18.134], [5.414, 4.17, 19.003], [9.605, 0.426, 15.383], [8.979, 2.918, 22.626], [7.234, 2.868, 20.666], [1.99, 9.538, 21.135], [7.133, 9.561, 17.051], [0.238, 5.395, 20.858], [3.848, 7.894, 18.518], [3.455, 1.03, 17.727], [0.034, 2.717, 18.506], [9.018, 4.02, 19.101], [10.322, 2.729, 13.698], [8.723, 2.02, 17.504], [1.828, 4.956, 17.007], [9.03, 9.346, 19.062], [0.236, 8.12, 20.658], [7.244, 6.874, 22.25], [5.29, 5.368, 16.911], [7.246, 8.119, 20.66], [7.05, 7.066, 13.893], [2.544, 7.251, 13.732], [4.391, 4.512, 14.041], [5.158, 0.189, 15.302], [0.159, 9.145, 14.474], [3.64, 7.345, 15.31], [2.661, 4.623, 13.005], [5.688, 7.923, 10.826], [2.048, 8.995, 18.957], [2.829, 8.4, 12.262], [8.965, 0.03, 17.279], [1.083, 9.288, 12.5], [8.102, 0.996, 11.438]]}, "structure_after_r2SCAN": {"cell_angstrom": [10.5, 10.5, 28.0], "elements": "O O O O O O Si Si Si O O O Si O Si Si Si Si O O O O O Si O O O Si O O Si O O O Si O O O Si O O Si O O O O O Si Si O Si O O O O O Si O O Si O Si O Si Si Si O O Si O O O O Hf Hf O Hf Hf O O Hf O O O Hf O O O O O O O Hf O Hf O O O O O Hf Hf O O O Hf Hf Hf O Hf O Hf O O O Hf O Hf O O O O O Hf O O O O O Hf O O Hf O Hf O O O Hf O O Hf Hf O Ca O Li O Ca Li O Li O Li Li O Li", "tags": "1100110000001101000110000111010110110110110000010000101110000101010101111222211212222121212221212122212221121111211212122121111222121111111122121111111111111", "positions_angstrom": [[8.101, 5.227, 12.17], [2.616, 5.174, 10.373], [2.245, 6.961, 6.112], [9.739, 0.756, 5.325], [1.918, 0.778, 11.21], [5.954, 10.17, 10.667], [4.377, 3.445, 6.893], [8.325, 4.834, 6.673], [2.793, 5.748, 7.04], [3.972, 4.904, 6.261], [1.731, 2.239, 8.963], [9.006, 8.667, 5.653], [5.612, 9.957, 12.277], [8.639, 6.254, 17.61], [6.05, 4.673, 8.901], [0.735, 10.2, 11.346], [5.438, 9.182, 6.729], [8.047, 7.608, 6.45], [8.058, 1.578, 7.096], [3.359, 2.807, 10.988], [3.773, 7.532, 10.887], [2.16, 9.079, 7.862], [0.265, 2.458, 6.902], [9.608, 6.411, 8.684], [4.755, 3.789, 8.453], [7.061, 3.991, 9.966], [4.052, 10.256, 12.596], [9.365, 6.284, 11.995], [3.973, 8.956, 6.054], [8.684, 2.741, 11.516], [6.451, 1.424, 6.974], [6.546, 0.716, 12.797], [7.566, 2.29, 14.511], [10.213, 9.863, 7.532], [7.536, 3.883, 11.508], [0.796, 3.292, 11.324], [1.187, 9.284, 5.455], [5.357, 5.881, 9.768], [6.303, 2.159, 13.569], [9.506, 5.06, 7.786], [9.453, 6.3, 10.313], [2.29, 3.977, 11.397], [5.422, 9.258, 8.372], [1.712, 4.614, 7.512], [3.032, 2.526, 6.779], [6.487, 8.022, 6.323], [5.645, 2.652, 6.261], [3.707, 6.309, 9.904], [9.346, 2.083, 6.236], [3.34, 6.514, 8.353], [2.411, 8.58, 6.326], [6.914, 4.845, 7.52], [6.077, 8.498, 12.675], [8.411, 7.38, 8.059], [0.42, 9.529, 9.923], [9.988, 0.748, 11.624], [2.706, 1.607, 10.104], [0.404, 7.352, 8.456], [8.251, 6.157, 5.736], [1.647, 2.975, 7.534], [6.047, 0.08, 6.17], [1.54, 5.606, 13.64], [5.942, 1.275, 8.506], [10.187, 2.348, 12.078], [10.173, 9.781, 5.911], [5.229, 0.062, 9.289], [8.738, 3.546, 5.752], [3.727, 0.567, 9.453], [0.667, 8.96, 8.476], [6.301, 3.369, 12.429], [0.282, 5.688, 12.57], [4.781, 2.323, 14.121], [2.023, -0.213, 15.141], [1.819, 3.427, 20.924], [8.816, 3.421, 20.93], [0.068, -0.714, 20.632], [0.073, 6.011, 22.025], [7.195, 7.355, 18.242], [5.264, 8.527, 18.8], [7.07, 4.536, 20.645], [9.318, 1.699, 15.269], [7.07, -0.713, 20.639], [5.322, 4.867, 22.456], [0.052, 2.008, 20.441], [3.569, 0.758, 22.025], [0.271, 2.712, 16.48], [1.818, -0.382, 22.442], [3.572, 3.122, 16.623], [5.316, 2.055, 22.409], [0.805, 5.421, 18.054], [1.828, 7.311, 22.388], [3.586, 7.26, 20.436], [0.064, 0.759, 22.024], [5.236, 5.633, 14.965], [3.577, 6.013, 22.024], [1.176, 4.915, 15.036], [8.823, 7.308, 22.402], [3.231, 5.643, 17.047], [1.823, 4.871, 22.448], [1.811, 2.058, 22.391], [5.323, 8.673, 20.92], [-0.147, 7.115, 18.216], [8.819, -0.387, 22.45], [3.572, -0.713, 20.63], [5.327, 7.309, 22.4], [7.133, 2.433, 18.167], [5.218, 9.704, 17.059], [5.322, 3.422, 20.932], [3.653, 8.294, 16.692], [3.767, 2.011, 18.317], [1.842, 2.894, 18.67], [3.594, 0.616, 14.302], [5.314, -0.388, 22.447], [6.811, 3.65, 16.704], [5.552, 6.088, 18.021], [7.067, 0.759, 22.032], [8.936, 7.498, 12.943], [8.818, 8.672, 20.922], [5.727, 0.952, 17.895], [8.826, 4.865, 22.454], [3.577, 2.008, 20.443], [0.336, 8.123, 16.55], [3.574, 4.535, 20.64], [1.788, 9.507, 17.01], [0.465, 0.141, 17.902], [5.251, 3.335, 18.813], [9.433, -0.164, 15.06], [8.81, 2.056, 22.407], [7.065, 2.006, 20.446], [1.821, 8.677, 20.916], [6.817, 8.473, 16.573], [0.069, 4.534, 20.639], [3.7, 7.118, 18.321], [3.352, 0.2, 17.645], [-0.108, 1.964, 18.313], [8.862, 3.229, 18.888], [10.363, 2.403, 13.642], [8.608, 1.296, 17.258], [1.689, 4.226, 16.82], [8.811, 8.545, 18.808], [0.067, 7.258, 20.439], [7.075, 6.013, 22.031], [5.122, 4.643, 16.662], [7.076, 7.257, 20.441], [6.922, 7.386, 14.4], [2.231, 7.021, 13.872], [4.561, 4.329, 13.618], [5.01, -0.279, 15.151], [0.126, 8.592, 14.263], [3.523, 6.852, 15.292], [2.614, 4.521, 12.898], [5.642, 7.541, 11.08], [1.893, 8.202, 18.736], [2.721, 8.146, 12.345], [9.114, -0.649, 17.036], [1.091, 9.124, 12.407], [8.052, 0.747, 11.458]]}, "run_times": ["melt and quench of 2 cells with the learned potential PET-MAD, 64 runs (157 atoms): 1,968 to 5,883 s each on 4 vCPUs (AMD EPYC, Intel Xeon).", "r²SCAN relaxation, 127 runs (157 atoms): 94 to 970 s each on 16 vCPUs (AMD EPYC, Intel Xeon).", "HSE06 single point, 4 runs (157 atoms): 369 to 795 s each on 16 vCPUs (AMD EPYC, Intel Xeon)."]}